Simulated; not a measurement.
{"formula": "Sc6Ge2AsSe3", "space_group": "C2/m", "property": "relaxed structure and formation energy", "method": {"name": "r²SCAN", "program": "dft", "known_error": "On compounds other than oxides and halides in our tests, it missed measured formation enthalpies by 0.06 eV per atom and volumes by 1.6% on average. Its competing phases and elements may have used any of our builds. Put on one zero, their energies agreed within 0.13 meV per atom in nine of ten, but about one magnetic run in fifty ended in another state."}, "notes": ["A learned potential took the relaxation's first steps, and DFT finished it. No distortion of lower symmetry was looked for, except any that an order of spins or orbitals brings, so the crystal may be unstable against one.", "The hull is built from a list of measured and predicted phases of these elements, in the same method. Most of those were relaxed by a learned potential and then loosely by DFT, which in a few left the potential's cell as it was.", "In our tests the cohesive energies of 22 transition metals missed by 0.4 eV per atom on average, and a compound carries its elements' errors in proportion.", "The states at the Fermi level are averaged over about 0.1 eV.", "A label such as Sc1 counts that element's sites, in the structure's order.", "The formation energy is relative to hcp Sc (ferromagnetic in r²SCAN, unlike the real metal; the moments lower that metal by about 40 meV per Sc atom), diamond Ge, black As (not its usual form) and trigonal Se.", "Our list of phases has no other structure of this formula, so none was compared."], "structure": {"cell": {"a": 16.975, "b": 3.874, "c": 7.8, "beta": 103.76}, "sites": [["Sc", "4i", 0.1645, 0, 0.0936], ["Sc", "4i", 0.1695, 0, 0.5757], ["Sc", "4i", 0.4952, 0, 0.7558], ["Ge", "4i", 0.3333, 0, 0.6667], ["As", "2a", 0, 0, 0], ["Se", "2c", 0, 0, 0.5], ["Se", "4i", 0.3345, 0, 0.1658]], "relaxed_in": "r²SCAN", "before_relaxation": {"source": "a calculated one from the Alexandria database", "space_group": "C2/m", "cell": {"a": 16.997, "b": 3.882, "c": 7.817, "beta": 103.76}, "sites": [["Sc", "4i", 0.1646, 0, 0.0923], ["Sc", "4i", 0.1689, 0, 0.577], ["Sc", "4i", 0.4956, 0, 0.7552], ["Ge", "4i", 0.333, 0, 0.6663], ["As", "2a", 0, 0, 0], ["Se", "2c", 0, 0, 0.5], ["Se", "4i", 0.3344, 0, 0.1658]]}}, "values": {"formation_energy_eV_per_atom": -1.553, "energy_above_hull_meV_per_atom": 0, "cohesive_energy_eV_per_atom": 5.08, "band_gap_eV": 0.0, "states_at_fermi_level_per_eV_per_atom": 0.2, "unenhanced_sommerfeld_coefficient_mJ_per_K2_per_mol_of_atoms": 0.47, "density_g_per_cm3": 4.84, "volume_Å3_per_atom": 20.76, "magnetic_order": "none", "dimensions_of_bonding": 3, "is_polar": false, "nearest_neighbours_Å": {"Sc–Ge": 2.67, "Sc–As": 2.7, "Sc–Se": 2.8}, "neighbours": {"Sc1": "2 Ge at 2.69 Å, 1 As at 2.71 Å and 3 Se (2 at 2.80 and 1 at 2.81 Å)", "Sc2": "3 Ge at 2.70 Å and 3 Se (1 at 2.80 and 2 at 2.81 Å)", "Sc3": "1 Ge at 2.67 Å, 2 As at 2.70 Å and 3 Se (2 at 2.80 and 1 at 2.81 Å)", "Ge": "6 Sc (1 at 2.67, 2 at 2.69 and 3 at 2.70 Å) [octahedron]", "As": "6 Sc (4 at 2.70 and 2 at 2.71 Å) [AsSc₆ octahedron]", "Se1 and Se2": "6 Sc at 2.80 to 2.81 Å [SeSc₆ octahedron, angles 87 to 93°]"}, "shortest_distances_of_other_pairs_Å": {"Sc–Sc": 3.74, "Ge–Ge": 3.87}, "lowest_mixture_of_other_formulas": [{"formula": "Sc3GeSe2", "space_group": "Immm", "share_of_atoms": 0.7, "formation_energy_eV_per_atom": -1.603, "structure_is_from": "OQMD"}, {"formula": "Sc6As5Se", "space_group": "C2/m", "share_of_atoms": 0.2, "formation_energy_eV_per_atom": -1.673, "structure_is_from": "Alexandria"}, {"formula": "ScGe", "space_group": "Cmcm", "share_of_atoms": 0.1, "formation_energy_eV_per_atom": -0.895, "structure_is_from": "the Materials Project"}], "energy_above_that_mixture_meV_per_atom": -7}, "notes_on_the_results": {"notes": ["Through its 1 As and 3 Se, Sc1 shares edges with 5 Sc, and corners with 10 Sc (Sc–As/Se–Sc 87 to 180°). Through its 3 Se, Sc2 shares edges with 3 Sc, and corners with 9 Sc (Sc–Se–Sc 87 to 180°). Through its 2 As and 3 Se, Sc3 shares edges with 8 Sc, and corners with 9 Sc (Sc–As/Se–Sc 87 to 180°). That count leaves out Ge.", "No lower state came from starting with parallel spins."]}, "run_times": {"relaxation_and_ground_state": ["The learned potential PET-MAD, first guess at the structure, which DFT may not use (12 atoms): 16 s on 4 vCPUs (AMD EPYC).", "r²SCAN single point, 2 runs (12 atoms): 15 s (135 k-points, light settings) and 28 s (36 k-points, spin-polarised) on 4 vCPUs (AMD EPYC).", "r²SCAN single point, 3 runs (12 atoms): from 9 s (135 k-points, spin-polarised, light settings) to 19 s (405 k-points) on 16 vCPUs (AMD EPYC), summing to 41 s.", "r²SCAN relaxation (12 atoms, 160 k-points, 5 steps): 17 s on 16 vCPUs (AMD EPYC).", "r²SCAN single point with band energies (12 atoms, 200 k-points, bands at 282 k-points): 18 s on 16 vCPUs (AMD EPYC).", "Together these used 24 vCPU-minutes."]}}